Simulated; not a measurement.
{"formula": "YZnAsO", "space_group": "P4/nmm", "property": "surface energy and band edges", "of": {"face": "(1 0 1)", "termination": "As, with ZnO at 0.65 Å beneath it as cut"}, "method": {"name": "r²SCAN on a slab, with HSE06 for the band edges that are marked so", "program": "dft", "known_error": "In our tests on ten faces, ionisation energies were on average 0.4 eV off in HSE06 and 0.8 in r²SCAN, and up to 1.1 and 1.7 too low (MgO), and seven faces' affinities 0.3 and 0.4 eV off on average, and up to 0.9 and 1.2; the surface energy is untested."}, "notes": ["The band edges are the crystal's own, and leave out the face's states in the gap.", "The cut breaks 10.5 Y–As (3.29 Å), 5.2 Y–O (2.25 Å), 5.2 Zn–As (2.54 Å) and 5.2 Zn–Zn (2.78 Å) bonds per nm², for the two new faces together.", "The Zn–Zn pairs were taken for bonds by their distances alone. Here those atoms are at most weakly bonded to each other, so those pairs are better read as contacts.", "The slab is bare and stoichiometric. A learned potential (PET-OMat) chose its cut and starting positions, from which r²SCAN relaxed it, with its middle held. A reconstruction may have been missed.", "The remaining notes are on the crystal's structure and ground state.", "The gap in r²SCAN is typically 20 to 30% too narrow, by our tests."], "structure": {"origin_choice": 2, "cell": {"a": 3.938, "c": 8.88}, "sites": [["Y", "2c", 0.25, 0.25, 0.3783], ["Zn", "2a", 0.75, 0.25, 0], ["As", "2c", 0.25, 0.25, 0.8197], ["O", "2b", 0.75, 0.25, 0.5]], "relaxed_in": "r²SCAN", "starting_structure": "a calculated one from the Materials Project", "slab": {"atoms": 40, "thickness_A": 18.0, "surface_cell": {"a": 3.94, "b": 9.71, "gamma": 90.0}}}, "values": {"surface_energy_J_per_m2": 0.96, "ionisation_energy_eV": 4.87, "electron_affinity_eV": 3.25, "ionisation_energy_hse06_eV": 5.05, "electron_affinity_hse06_eV": 3.25, "gap_at_face_eV": 1.32, "filled_surface_states_above_valence_top_eV": 0.29, "tensile_surface_stress_averaged_over_directions_N_per_m": 1.1, "outer_atoms_move_out_from_slab_middle_A": {"As": 0.14}}, "ground_state": {"method": "r²SCAN", "program": "dft", "energy_above_hull_meV_per_atom": 0, "magnetic_order": "none"}, "notes_on_the_results": {"notes": ["Another cut of this face gives 0.93 J/m²."]}, "run_times": {"this_property": ["The learned potential PET-OMat, first guess at the structure, which DFT may not use (8 atoms): 8 s on 4 vCPUs (AMD EPYC).", "The learned potential PET-OMat, screening and relaxations of candidate slabs, 3 runs (at most 128 atoms): from 30 s (1 face) to 3.7 min (12 faces) on 16 vCPUs (AMD EPYC), summing to 4.9 min.", "r²SCAN relaxation in a fixed cell, 9 runs (cell with vacuum): from 14 s (24 atoms, 10 k-points, 5 steps) to 60 s (48 atoms, 49 k-points, 4 steps) on 16 vCPUs (AMD EPYC), summing to 4.2 min.", "r²SCAN single point, 12 runs: from 7 s (8 atoms, 108 k-points) to 51 s (32 atoms, 12 k-points, cell with vacuum) on 4 vCPUs (AMD EPYC), summing to 5.8 min.", "r²SCAN single point, 7 runs: from 14 s (16 atoms, 800 k-points) to 73 s (48 atoms, 100 k-points, cell with vacuum) on 16 vCPUs (AMD EPYC), summing to 3.8 min.", "r²SCAN single point with band energies, 3 runs (bands at 21 k-points, cell with vacuum): from 32 s (40 atoms, 18 k-points) to 45 s (48 atoms, 12 k-points) on 16 vCPUs (AMD EPYC), summing to 1.9 min.", "r²SCAN single point with band energies (8 atoms, 64 k-points, bands at 1 k-point): 5 s on 4 vCPUs (AMD EPYC).", "HSE06 single point with band energies (8 atoms, 64 k-points, bands at 1 k-point): 16 s on 16 vCPUs (AMD EPYC).", "HSE06 single point, 4 runs (cell with vacuum): from 6.5 min (24 atoms, 8 k-points) to 20 min (32 atoms, 8 k-points) on 16 vCPUs (AMD EPYC), summing to 52 min.", "Together these used 18 vCPU-hours.", "These runs were for 5 cuts of its faces together."]}}